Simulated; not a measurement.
{"material": "amorphous SiO₂/largely crystalline HfO₂ with an oxide layer of Mo", "family": "dipole layers between amorphous silica and largely crystalline hafnia", "design": {"dopant": "Mo", "codopant": null, "share": 50}, "added_cations_1e14_per_cm2": {"Mo": 7.26}, "method": "Learned potentials made this structure. NEP89 quenched the two films, and PET-MAD relaxed them, and then, with every mass set to 25 u, melted the middle of the stack at 5000 K, held it at 3200 K for 4.5 ps, cooled it to 1400 K in 9 ps and then to 100 K, and relaxed it. r²SCAN at 500 eV (PAW, Γ point, dipole correction) then relaxed it for up to 12 steps, towards 0.12 eV/Å. Atoms tagged 0 stayed where the potentials put them, and those tagged 2 moved as one body. The undoped stacks' and crystalline oxides' values were calculated beforehand in the DFT code, with the same PAW files. A threshold shift is the vacuum step of a blank, which is the same stack with a layer of HfO₂, less this stack's.", "check_against_measurements": "This method missed its check: for six elements, differences between mean shifts were 0.32 V off, where 0.25 was allowed and predicting no change gives 0.44. That supports a large change's direction, and not its size. The other quantities are unchecked. No measured shift was compared for Mo.", "limits": "There is no silicon channel, gate metal or fixed charge, and the layer was put at the interface by hand. The potentials have no explicit long-range electrostatics. PET-MAD's energies favour large dipoles more than r²SCAN's do, so it probably exaggerates differences between layers. The slab's free faces can set its gap. The melt's height is fixed by an assumed volume for each oxide, which the added thickness mostly repeats.", "note": "This is one small glass. Its step scatters from glass to glass by 0.6 to 1.2 V, depending on the layer, so only the mean of many is a prediction. A state's shares are as the DFT code divides it among the atoms, and another division would give other shares.", "zero_of_the_shifts": "The blank only adds HfO₂ to HfO₂, which should shift nothing, yet its vacuum step lies 0.26 ± 0.05 V from that of the stack with no layer, for an unknown cause. So the zero of these shifts is unsure by about that much, and those from the blank were mostly more negative than the measured ones. This layer's mean shift is negative from the blank and positive from the stack with no layer, so the calculation doesn't show which way it moves a threshold.", "threshold_shift_of_all_cells_V": {"mean": -0.252, "standard_error": 0.083, "cells": 124, "mean_from_the_stack_with_no_layer": 0.008}, "r2SCAN": {"vacuum_step_hafnia_less_silica_eV": -0.819, "slab_gap_eV": 1.755, "highest_filled_state_shares": {"Si": 0.0, "O": 0.95, "Hf": 0.05, "Mo": 0.0}, "lowest_empty_state_shares": {"Si": 0.0, "O": 0.39, "Hf": 0.01, "Mo": 0.59}, "threshold_shift_V": -0.447, "largest_force_left_eV_per_angstrom": 1.054, "dopants": {"Mo": {"effective_coordination_number": 3.66, "oxygen_bond_angstrom": 1.764, "share_of_its_oxygens_on_Si": 0.17, "share_of_its_oxygens_on_Hf": 0.47}}, "Si_O_Si_bridges": 44, "oxygens_on_one_Si": 8, "O_O_bonds": 0}, "structure_from_the_learned_potentials": {"cell_angstrom": [10.5, 10.5, 31.0], "elements": "Si O Si O O O O O O Si O O Si O O O Si O O O Si O O O Si O O O O O Si O Si Si Si Si Si Si O O O O O Si Si O O O Si O O Si O Si Si O O Si O Si O O O O Si O O O O O Si O O O O Hf O O O O Hf O O Hf O Hf Hf O O O O O Hf O Hf O Hf O Hf Hf Hf O Hf O Hf O Hf O Hf O O Hf O O Hf O Hf O O O O O O Hf Hf Hf Hf O O O O Hf O O O O O O O O O Hf O O O O O O O Mo O O O Mo O Mo O Mo Mo O O O O O O O O O Mo O Mo O O O Mo O", "tags": "11010110011110111000000011111010111100011100100100101001100110111001000112222112122212121111211211121212221122211211221112111221122222221111221211111111111111111111111111111111", "positions_angstrom": [[7.952, 0.542, 11.11], [6.517, 0.018, 11.687], [9.562, 9.841, 6.582], [1.421, 4.657, 11.869], [8.583, 8.67, 5.974], [7.866, 3.602, 18.389], [0.222, 2.549, 13.035], [3.155, 3.699, 8.137], [9.185, 4.072, 5.877], [2.278, 5.824, 11.133], [2.915, 0.53, 9.828], [10.133, 8.195, 12.081], [7.955, 8.373, 9.672], [2.905, 9.26, 7.869], [3.525, 8.58, 10.461], [5.817, 3.394, 10.073], [2.584, 9.47, 9.472], [1.441, 1.63, 7.572], [7.373, 2.01, 6.056], [2.531, 6.176, 7.587], [7.741, 3.559, 6.508], [5.068, 5.57, 7.866], [2.299, 7.861, 5.646], [6.284, 1.317, 8.328], [2.1, 1.553, 10.762], [1.456, 2.754, 9.882], [9.354, 7.574, 9.684], [8.093, 3.847, 12.667], [8.413, 9.899, 10.055], [8.574, 0.166, 7.598], [9.003, 7.846, 13.268], [7.752, 3.458, 8.163], [3.561, 8.216, 12.069], [6.888, 2.547, 9.192], [8.65, 4.879, 13.777], [6.481, 8.928, 12.096], [7.122, 0.737, 7.071], [2.515, 6.272, 5.969], [0.587, 4.054, 7.592], [2.493, 8.997, 12.956], [0.97, 0.706, 11.505], [3.347, 5.389, 10.007], [2.121, 0.061, 5.668], [1.067, 1.28, 6.003], [0.873, 3.97, 13.208], [4.037, 5.784, 5.492], [10.129, 0.573, 5.669], [1.032, 9.141, 9.857], [3.575, 5.255, 8.421], [0.416, 9.106, 7.093], [10.248, 4.773, 14.05], [7.108, 8.424, 6.672], [7.722, 4.596, 15.115], [5.492, 5.781, 6.306], [1.964, 9.177, 6.543], [6.842, 8.014, 10.792], [5.043, 8.502, 12.646], [1.657, 3.068, 8.309], [7.347, 8.009, 8.232], [0.002, 0.976, 12.772], [1.128, 6.683, 10.441], [6.373, 9.893, 6.513], [3.158, 6.635, 12.211], [7.709, 5.349, 10.379], [0.16, 7.952, 10.534], [0.985, 2.749, 5.294], [1.237, 5.369, 5.421], [7.874, 1.972, 10.354], [6.233, 7.219, 6.04], [6.572, 4.59, 5.98], [0.334, 4.105, 5.992], [8.404, 6.343, 13.177], [7.804, 4.304, 21.062], [2.358, 8.271, 23.885], [0.594, 3.338, 25.7], [4.106, 7.157, 24.172], [5.852, 5.751, 23.686], [3.582, 0.435, 17.352], [4.005, 1.712, 22.088], [7.611, 0.531, 25.637], [4.489, 8.47, 20.534], [4.102, 3.342, 25.698], [0.601, 0.529, 25.643], [4.1, 1.906, 24.174], [0.414, 0.138, 14.056], [0.606, 7.155, 24.179], [9.588, 5.54, 21.597], [7.598, 3.34, 25.696], [5.598, 2.87, 12.972], [5.966, 2.359, 20.078], [1.818, 9.086, 16.191], [7.741, 10.14, 15.935], [9.349, 4.49, 25.273], [2.769, 5.276, 19.294], [5.799, 5.564, 21.601], [2.345, 0.494, 23.688], [9.524, 0.549, 21.622], [2.475, 7.391, 20.442], [1.702, 10.378, 17.646], [2.348, 4.489, 25.274], [2.298, 0.549, 21.494], [5.85, 3.022, 23.878], [4.935, 1.47, 18.225], [4.099, 5.781, 25.64], [0.596, 1.904, 24.171], [4.113, 8.59, 25.7], [7.683, 7.932, 20.233], [0.606, 1.697, 22.086], [5.851, 4.491, 25.268], [7.606, 8.59, 25.698], [5.857, 8.274, 23.877], [0.508, 8.338, 20.463], [0.772, 4.55, 21.486], [9.349, 5.75, 23.693], [1.145, 8.846, 14.415], [7.585, 1.4, 21.968], [9.359, 9.742, 25.269], [9.36, 8.272, 23.885], [4.317, 6.981, 22.064], [3.884, 8.178, 18.551], [1.086, 7.446, 18.296], [0.611, 8.587, 25.706], [0.534, 7.016, 22.075], [5.62, 0.681, 21.508], [2.485, 5.56, 21.54], [7.602, 1.906, 24.167], [5.859, 9.739, 25.268], [7.664, 6.79, 22.037], [6.365, 9.239, 21.077], [5.854, 0.498, 23.686], [7.597, 5.783, 25.645], [7.606, 7.157, 24.173], [4.103, 0.531, 25.642], [2.348, 3.018, 23.888], [9.355, 0.497, 23.682], [2.343, 5.746, 23.69], [9.849, 8.013, 14.604], [4.164, 4.496, 21.501], [0.691, 9.716, 21.893], [5.907, 6.82, 20.037], [0.6, 5.779, 25.65], [2.358, 9.74, 25.274], [3.792, 9.685, 21.877], [9.348, 3.024, 23.88], [3.91, 1.398, 14.475], [9.973, 10.235, 17.67], [2.305, 3.85, 14.059], [4.699, 0.144, 19.733], [1.52, 4.55, 16.528], [3.96, 2.722, 13.463], [3.522, 6.271, 16.775], [7.615, 8.526, 18.265], [9.254, 1.877, 20.018], [6.764, 4.416, 11.406], [1.879, 6.566, 14.665], [8.192, 10.101, 17.555], [5.952, 5.208, 17.227], [7.746, 2.834, 19.879], [2.655, 5.275, 15.501], [9.463, 6.836, 20.066], [9.136, 9.404, 20.465], [8.986, 0.709, 12.324], [6.016, 2.521, 16.546], [3.724, 3.123, 18.015], [1.694, 9.884, 19.607], [2.164, 2.012, 19.942], [4.497, 4.347, 14.965], [0.556, 4.04, 18.858], [2.709, 6.841, 18.421], [1.212, 1.833, 17.346], [6.115, 4.153, 15.952], [3.086, 2.24, 11.905], [7.68, 8.759, 13.168], [7.163, 0.891, 18.366], [1.879, 3.025, 18.52], [5.686, 5.484, 12.147]]}, "structure_after_r2SCAN": {"cell_angstrom": [10.5, 10.5, 31.0], "elements": "Si O Si O O O O O O Si O O Si O O O Si O O O Si O O O Si O O O O O Si O Si Si Si Si Si Si O O O O O Si Si O O O Si O O Si O Si Si O O Si O Si O O O O Si O O O O O Si O O O O Hf O O O O Hf O O Hf O Hf Hf O O O O O Hf O Hf O Hf O Hf Hf Hf O Hf O Hf O Hf O Hf O O Hf O O Hf O Hf O O O O O O Hf Hf Hf Hf O O O O Hf O O O O O O O O O Hf O O O O O O O Mo O O O Mo O Mo O Mo Mo O O O O O O O O O Mo O Mo O O O Mo O", "tags": "11010110011110111000000011111010111100011100100100101001100110111001000112222112122212121111211211121212221122211211221112111221122222221111221211111111111111111111111111111111", "positions_angstrom": [[8.16, 0.558, 11.092], [6.759, 0.034, 11.748], [9.562, 9.841, 6.582], [1.517, 4.781, 11.895], [8.583, 8.67, 5.974], [8.68, 3.929, 19.038], [0.546, 2.601, 13.096], [3.155, 3.699, 8.137], [9.185, 4.072, 5.877], [2.374, 5.929, 11.133], [3.048, 0.63, 9.762], [10.187, 8.3, 11.935], [8.066, 8.381, 9.634], [2.905, 9.26, 7.869], [3.611, 8.717, 10.5], [5.929, 3.379, 10.153], [2.671, 9.562, 9.467], [1.441, 1.63, 7.572], [7.373, 2.01, 6.056], [2.531, 6.176, 7.587], [7.741, 3.559, 6.508], [5.068, 5.57, 7.866], [2.299, 7.861, 5.646], [6.284, 1.317, 8.328], [2.277, 1.635, 10.758], [1.494, 2.771, 9.896], [9.484, 7.617, 9.528], [8.255, 3.908, 12.646], [8.549, 9.906, 10.021], [8.574, 0.166, 7.598], [9.258, 7.893, 13.232], [7.752, 3.458, 8.163], [3.713, 8.322, 12.099], [6.936, 2.524, 9.205], [8.825, 4.94, 13.76], [6.698, 8.943, 12.147], [7.122, 0.737, 7.071], [2.515, 6.272, 5.969], [0.587, 4.054, 7.592], [2.718, 9.107, 13.071], [1.276, 0.726, 11.604], [3.415, 5.417, 10.01], [2.121, 0.061, 5.668], [1.067, 1.28, 6.003], [1.08, 4.078, 13.267], [4.037, 5.784, 5.492], [10.129, 0.573, 5.669], [1.114, 9.26, 9.827], [3.575, 5.255, 8.421], [0.416, 9.106, 7.093], [10.407, 4.795, 14.114], [7.108, 8.424, 6.672], [7.881, 4.723, 15.09], [5.492, 5.781, 6.306], [1.964, 9.177, 6.543], [7.048, 8.026, 10.84], [5.225, 8.546, 12.638], [1.657, 3.068, 8.309], [7.347, 8.009, 8.232], [0.241, 1.038, 12.804], [1.253, 6.78, 10.389], [6.373, 9.893, 6.513], [3.263, 6.751, 12.194], [7.816, 5.387, 10.316], [0.252, 8.028, 10.432], [0.985, 2.749, 5.294], [1.237, 5.369, 5.421], [7.995, 1.958, 10.298], [6.233, 7.219, 6.04], [6.572, 4.59, 5.98], [0.334, 4.105, 5.992], [8.656, 6.388, 13.11], [8.608, 4.643, 21.732], [3.257, 8.616, 24.494], [1.494, 3.683, 26.309], [5.006, 7.502, 24.781], [6.751, 6.096, 24.295], [4.283, 0.352, 17.832], [4.922, 2.009, 22.66], [8.51, 0.876, 26.246], [5.331, 8.73, 21.05], [5.002, 3.687, 26.307], [1.5, 0.874, 26.252], [5.0, 2.252, 24.782], [0.553, 0.193, 14.11], [1.506, 7.5, 24.787], [10.502, 5.898, 22.219], [8.498, 3.685, 26.305], [5.689, 3.033, 13.16], [6.984, 2.334, 20.466], [2.147, 9.385, 16.355], [8.808, 9.604, 16.2], [10.248, 4.835, 25.882], [3.867, 5.627, 19.963], [6.684, 5.892, 22.237], [3.244, 0.839, 24.297], [10.405, 0.884, 22.226], [3.333, 7.726, 20.988], [2.364, 10.294, 18.098], [3.248, 4.834, 25.882], [3.18, 0.855, 22.111], [6.75, 3.367, 24.487], [5.758, 1.348, 18.563], [4.998, 6.126, 26.248], [1.496, 2.249, 24.78], [5.012, 8.935, 26.309], [8.582, 8.23, 20.858], [1.471, 2.026, 22.697], [6.751, 4.836, 25.876], [8.505, 8.935, 26.307], [6.756, 8.619, 24.486], [1.405, 8.681, 21.051], [1.661, 4.913, 21.934], [10.249, 6.095, 24.302], [1.448, 9.004, 14.596], [8.461, 1.747, 22.582], [10.259, 10.088, 25.878], [10.259, 8.617, 24.494], [5.177, 7.311, 22.661], [4.87, 8.173, 18.971], [2.051, 8.02, 18.834], [1.51, 8.932, 26.314], [1.436, 7.342, 22.688], [6.493, 0.928, 22.091], [3.396, 5.898, 22.123], [8.501, 2.251, 24.776], [6.759, 10.084, 25.877], [8.57, 7.14, 22.643], [7.23, 9.54, 21.62], [6.753, 0.842, 24.295], [8.497, 6.128, 26.254], [8.506, 7.502, 24.782], [5.002, 0.876, 26.251], [3.247, 3.363, 24.497], [10.254, 0.842, 24.291], [3.242, 6.091, 24.299], [10.248, 7.979, 14.476], [5.072, 4.812, 22.16], [1.576, 10.044, 22.498], [6.785, 7.139, 20.665], [1.5, 6.124, 26.259], [3.257, 10.085, 25.883], [4.714, 9.996, 22.429], [10.248, 3.37, 24.489], [3.94, 1.472, 14.475], [10.65, 10.36, 18.206], [2.552, 4.086, 14.069], [5.51, 0.294, 20.232], [1.617, 4.688, 16.412], [4.03, 2.817, 13.493], [3.695, 6.246, 17.23], [8.499, 8.496, 18.817], [10.085, 2.186, 20.583], [6.913, 4.478, 11.398], [2.35, 6.84, 14.885], [8.948, 9.944, 17.837], [6.362, 5.286, 17.39], [8.604, 3.181, 20.538], [2.937, 5.445, 15.716], [10.381, 7.151, 20.663], [9.992, 9.718, 21.1], [9.249, 0.814, 12.244], [6.507, 2.639, 16.719], [4.543, 3.098, 18.477], [2.522, 10.226, 20.176], [2.981, 2.384, 20.672], [4.676, 4.4, 15.292], [1.859, 4.459, 18.949], [3.553, 7.022, 18.939], [1.999, 1.816, 18.021], [6.394, 4.24, 16.097], [3.299, 2.386, 11.843], [7.884, 8.766, 13.244], [7.686, 0.693, 18.243], [2.822, 3.032, 19.047], [5.849, 5.566, 12.126]]}, "run_times": ["melt and quench of 2 cells with the learned potential PET-MAD, 64 runs (176 atoms): 2,245 to 7,920 s each on 4 vCPUs (AMD EPYC, Intel Xeon).", "r²SCAN relaxation, 128 runs (176 atoms): 134 to 1,519 s each on 16 vCPUs (AMD EPYC, Intel Xeon).", "HSE06 single point, 4 runs (176 atoms): 613 to 1,022 s each on 16 vCPUs (AMD EPYC, Intel Xeon)."]}